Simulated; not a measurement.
{"formula": "Ca5AuPb4", "space_group": "P4/mmm", "property": "electric field gradients and quadrupole couplings", "method": {"name": "r²SCAN", "program": "dft", "known_error": "These runs use's own PAW data, which differ from the ground state's."}, "notes": ["The gradients are for atoms at rest. Vzz is the tensor's principal value of largest size. A coupling is the size of eQVzz/h, for the isotope's tabulated quadrupole moment Q (Stone, IAEA, INDC(NDS)-0833, 2021). A site's number counts its element's sites in the structure's order.", "Spin–orbit coupling is left out, which can move the gradients at and beside Au and Pb. In our tests it moved some heavy elements' by next to nothing, and Bi's in Bi₂Se₃ by over half.", "We haven't compared a gradient at Pb1 and Pb2 with measurement, so the known error doesn't cover it."], "structure": {"cell": {"a": 3.62, "c": 21.588}, "sites": [["Ca", "1a", 0, 0, 0], ["Ca", "2g", 0, 0, 0.2095], ["Ca", "2g", 0, 0, 0.4162], ["Au", "1d", 0.5, 0.5, 0.5], ["Pb", "2h", 0.5, 0.5, 0.1048], ["Pb", "2h", 0.5, 0.5, 0.3138]], "relaxed_in": "r²SCAN", "starting_structure": "a calculated one from the Alexandria database"}, "values": {"sites": {"Ca1": {"Vzz_1e21_V_per_m2": -0.72, "asymmetry": 0.0, "isotope": "43Ca", "quadrupole_coupling_size_MHz": 0.713, "highest_NQR_line_MHz": 0.153}, "Ca2": {"Vzz_1e21_V_per_m2": -0.76, "asymmetry": 0.0, "isotope": "43Ca", "quadrupole_coupling_size_MHz": 0.75, "highest_NQR_line_MHz": 0.161}, "Ca3": {"Vzz_1e21_V_per_m2": -0.43, "asymmetry": 0.0, "isotope": "43Ca", "quadrupole_coupling_size_MHz": 0.428, "highest_NQR_line_MHz": 0.092}, "Au": {"Vzz_1e21_V_per_m2": 10.3, "asymmetry": 0.0, "Vzz_axis": "along c", "isotope": "197Au", "quadrupole_coupling_size_MHz": 136, "highest_NQR_line_MHz": 68.0}, "Pb1": {"Vzz_1e21_V_per_m2": -52.0, "asymmetry": 0.0}, "Pb2": {"Vzz_1e21_V_per_m2": -49.7, "asymmetry": 0.0}}}, "ground_state": {"method": "r²SCAN", "program": "dft", "energy_above_hull_meV_per_atom": 3, "magnetic_order": "none"}, "notes_on_the_results": {"notes": ["By Löwdin's projections in the DFT code, Au's d orbitals hold 9.71 electrons, and dxy + dx²−y² − (dxz + dyz)/2 − dz² is −0.01, with z along the axis of Vzz. These counts move charge from anions to cations, so they compare only between sites with like neighbours, and to about 0.03 electron. A positive imbalance makes Vzz more positive, but uneven p orbitals, which aren't counted, often outweigh it.", "The gradient at Au is less sure than the known error says. Those of linear gold(I) were 11 to 38% too small, and those of square-planar gold(III) up to 1.9 mm/s off, most of all where the measured one is near zero.", "At Ca1, Ca2, Ca3, Pb1 and Pb2, a coarser mesh of k-points may change the gradient by up to a quarter, or by 0.04 × 10²¹ V/m² where it is small."]}, "run_times": {"this_property": ["r²SCAN single point with electric field gradients (10 atoms, 1,536 k-points): 2.1 min on 4 vCPUs (Intel Xeon).", "r²SCAN single point with electric field gradients on a coarser k-mesh as a check (10 atoms, 676 k-points): 68 s on 4 vCPUs (Intel Xeon).", "r²SCAN single point (10 atoms, 392 k-points): 63 s on 4 vCPUs (Intel Xeon).", "Together these used 17 vCPU-minutes."]}}